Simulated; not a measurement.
{"formula": "C14H14N2O4Zn", "space_group": "P-1", "property": "orbital make-up of the electronic states", "method": {"name": "r²SCAN+rVV10, with Löwdin's projections of the states", "program": "our DFT code", "known_error": "In our tests on 61 crystals, our DFT code and VASP agreed within 0.05 eV on a centre and 1 point on a share nine times in ten, but another choice of orbitals often changes a share by 10 to 60% of itself, and typically moves a centre by 0.1 eV, or by 0.3 for an early metal's d and 0.7 for a metal's p."}, "notes": ["Our DFT code projects the states on free atoms' orbitals, made orthogonal by Löwdin's method, and our own script averages over energy, so counts and shares are approximate.", "A shell's centre is the mean energy of the middle 80% of its filled states, over all its element's atoms, and its marks are the means around their 10% and 90% points. Its count includes its share of the bonds, so a formally empty shell has one too.", "What a shell has below the lowest energy that is counted, as in the 2s bands of N, O and F, is left out, so its count can be short.", "In our tests against measurement (in arXiv:1505.05245 and arXiv:2007.11150), r²SCAN put the d states of Zn and Cd 1.6 to 3.2 eV too high.", "Energies are from the valence-band top, and states are counted down to −12 eV, or −17 for Zn 3d. A shell may have gaps between its marks, so its centre is a mean and needn't be a level. Weight in a distant band can pull a mark far out, and the centre too.", "The shares of the highest filled and the lowest empty state are means over any states that are degenerate with them. Those within 0.3 eV can differ, since a flatter band nearby can outweigh that state.", "The rest of the states lies in shells that aren't named, such as most elements' outer s, or in no orbital, as between the atoms. Most metals' empty p shells aren't projected on, so their neighbours' counts and shares take in part of that weight.", "The remaining notes are on the crystal's structure and ground state.", "The gap in r²SCAN+rVV10 is typically 20 to 30% too narrow, by our tests."], "structure": {"cell": {"a": 7.723, "b": 8.936, "c": 10.418, "alpha": 108.5, "beta": 98.66, "gamma": 99.49}, "sites": [["N", "2i", 0.1524, 0.1764, 0.3315], ["N", "2i", 0.1751, 0.7959, 0.9642], ["H", "2i", 0.0149, 0.3677, 0.0004], ["H", "2i", 0.0386, 0.5904, 0.2193], ["H", "2i", 0.0422, 0.9694, 0.6201], ["H", "2i", 0.0476, 0.7633, 0.3976], ["H", "2i", 0.3195, 0.3379, 0.8556], ["H", "2i", 0.3412, 0.3408, 0.2966], ["H", "2i", 0.3515, 0.5651, 0.5116], ["H", "2i", 0.367, 0.7372, 0.6921], ["H", "2i", 0.37, 0.9382, 0.9099], ["H", "2i", 0.3554, 0.1364, 0.6077], ["H", "2i", 0.3857, 0.4255, 0.0403], ["H", "2i", 0.4678, 0.8366, 0.4804], ["H", "2i", 0.4958, 0.2824, 0.9493], ["H", "2i", 0.4737, 0.6812, 0.3277], ["Zn", "2i", 0.1667, 0.9834, 0.1503], ["C", "2i", 0.0421, 0.2679, 0.5394], ["C", "2i", 0.0448, 0.1507, 0.4155], ["C", "2i", 0.0543, 0.5247, 0.8039], ["C", "2i", 0.066, 0.6491, 0.9267], ["C", "2i", 0.1551, 0.422, 0.5801], ["C", "2i", 0.1619, 0.5508, 0.7126], ["C", "2i", 0.2336, 0.1819, 0.9664], ["C", "2i", 0.2587, 0.3241, 0.3687], ["C", "2i", 0.2632, 0.4486, 0.4896], ["C", "2i", 0.2775, 0.7032, 0.7536], ["C", "2i", 0.2799, 0.8206, 0.8785], ["C", "2i", 0.3659, 0.3154, 0.9503], ["C", "2i", 0.3866, 0.883, 0.2942], ["C", "2i", 0.5022, 0.8126, 0.3789], ["O", "2i", 0.1006, 0.1049, 0.8683], ["O", "2i", 0.2172, 0.8286, 0.2658], ["O", "2i", 0.2677, 0.1582, 0.0798], ["O", "2i", 0.4555, 0.9923, 0.2533]], "relaxed_in": "r²SCAN+rVV10", "starting_structure": "a measured one from the Crystallography Open Database"}, "values": {"filled_shells": {"N 2p": {"electrons_per_atom": 3.6, "centre_eV": -4.49, "lower_mark_eV": -9.8, "upper_mark_eV": -1.1}, "H 1s": {"electrons_per_atom": 0.7, "centre_eV": -5.39, "lower_mark_eV": -9.2, "upper_mark_eV": -3.1}, "Zn 3d": {"electrons_per_atom": 10.0, "centre_eV": -3.94, "lower_mark_eV": -5.3, "upper_mark_eV": -2.4}, "C 2p": {"electrons_per_atom": 2.7, "centre_eV": -4.98, "lower_mark_eV": -9.3, "upper_mark_eV": -1.4}, "O 2p": {"electrons_per_atom": 4.8, "centre_eV": -2.88, "lower_mark_eV": -7.0, "upper_mark_eV": -0.3}}, "shares_within_0.3_eV_of_the_valence_band_top_percent": {"O 2p": 63, "N 2p": 11, "Zn 3d": 11, "C 2p": 8, "H 1s": 2, "the rest": 5}, "shares_within_0.3_eV_of_the_conduction_band_bottom_percent": {"C 2p": 69, "N 2p": 27, "the rest": 3}, "shares_of_the_highest_filled_state_percent": {"O 2p": 76, "Zn 3d": 10, "C 2p": 7, "N 2p": 3, "H 1s": 1, "the rest": 2}, "shares_of_the_lowest_empty_state_percent": {"C 2p": 69, "N 2p": 26, "O 2p": 1, "the rest": 4}}, "ground_state": {"method": "r²SCAN+rVV10", "program": "our DFT code", "energy_above_hull_meV_per_atom": 161, "magnetic_order": "none"}, "run_times": {"this_property": ["Our DFT code, r²SCAN+rVV10 single point with density of states (70 atoms, 36 k-points, 336-point k-mesh for the density of states): 2.8 min on 16 vCPUs (AMD EPYC)."]}}